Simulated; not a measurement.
{"formula": "HgAl2Se4", "space_group": "I-4", "property": "point defect", "of": {"defect": "N on Se's site"}, "method": {"name": "r²SCAN supercell at one k-point, searched from several starting structures in PBEsol, corrected for its size, and set against HSE06's band edges", "program": "VASP 6.6.1, with our DFT code for the band edges and the permittivity, and pydefect 0.10.1 for the correction", "known_error": "Twenty-four acceptors' levels were 0.26 eV from measured ones on average, and mostly too deep, and localised holes were up to 0.8 eV too deep; formation energies were 0.5 eV off for Schottky and Frenkel pairs, nearly all in halides, and a like calculation of neutral oxygen vacancies was 0.8 eV off."}, "notes": ["Charges from +1 to −1 were calculated, in a supercell of 56 atoms whose images lie 11.6 Å apart. There, at one mean-value k-point, away from Γ, VASP relaxed nine defect structures with PBEsol, and then, with r²SCAN, the best at each charge that the defect held. A relaxation stops, often at its first step in the second functional, once it is predicted to gain under 4 meV more in the first or 8 meV in the second, and that gain is counted. One that runs out of steps may have up to 50 meV left. The size correction (after Kumagai and Oba) uses a static permittivity of 10.0 to 11.5 by axis.", "N₂ is taken as no richer than at 1000 K and 1 bar, and all else is at 0 K.", "The remaining notes are on the crystal's structure and ground state.", "The gap in r²SCAN is typically 20 to 30% too narrow, by our tests.", "With spin–orbit coupling a gap in r²SCAN is usually too narrow, so it needn't be nearer the real one than the gap without."], "caution": "Some of these results are doubtful; see the notes after them.", "structure": {"cell": {"a": 5.811, "c": 10.819}, "sites": [["Hg", "2a", 0, 0, 0], ["Al", "2b", 0, 0, 0.5], ["Al", "2c", 0, 0.5, 0.25], ["Se", "8g", 0.2279, 0.2307, 0.6377]], "relaxed_in": "r²SCAN", "starting_structure": "a measured one from the Crystallography Open Database"}, "values": {"host_band_gap_eV": 2.41, "stable_charges": [0, -1], "further_charges_may_be_stable": true, "transition_levels": [{"charges": "0/-1", "above_valence_band_eV": 0.9, "below_conduction_band_eV": 1.51, "kind": "hole localised at the defect"}], "formation_energy_with_fermi_level_at_valence_band_top_eV": {"+1": 3.1, "0": 2.88, "-1": 3.78}, "formation_energy_with_fermi_level_in_mid_gap_eV": 2.57, "growth_for_these_energies": {"favours_the_defect": "most", "chemical_potentials_from_elements_at_0_K_eV": {"N": -1.03, "Se": -0.27}, "in_equilibrium_with": ["N₂ gas at 1000 K and 1 bar", "solid HgSe from the Materials Project", "solid AlN from the Materials Project"]}, "unpaired_electrons": {"0": 1, "-1": 0}, "capture_of_a_carrier": {"charge_before": 0, "captures": "electron", "zero_phonon_line_eV": 1.51, "relaxation_energy_eV": 0.47, "mean_phonon_energy_meV": 43, "huang_rhys_factor": null, "classical_barrier_to_nonradiative_capture_eV": 0.56, "emission_peak_if_radiative_eV": 1.04, "emission_width_at_300_K_eV": 0.41}}, "ground_state": {"method": "r²SCAN", "program": "our DFT code", "energy_above_hull_meV_per_atom": 0, "magnetic_order": "none"}, "notes_on_the_results": {"notes": ["Aligned by the mean electrostatic potential, HSE06's valence-band top lies 0.31 eV below r²SCAN's, and its conduction-band bottom 0.17 eV above r²SCAN's, whose gap is 1.93 eV with the supercell's settings. These values leave out spin–orbit coupling, which narrows the ground state's gap by 0.12 eV. Unless it is said below, a deep level stays put while those edges move, so its depth changes by that edge's shift.", "At the level (0/−1) the hole is localised on a single N (one with 2 Al and 1 Hg neighbours). Its energy is taken from the orbital that it empties, in the distorted cell with that orbital filled, since r²SCAN would spread it out, and moves with the valence-band top from r²SCAN to HSE06. It isn't known whether the defect can turn positive, since no starting structure put a second hole into the first one's distortion.", "At a charge of −1, it has 2 Al at 1.80 Å and 1 Hg at 2.17 Å, where Se had 2 Al at 2.40 Å and 1 Hg at 2.68 Å, and lies 0.6 Å off the site. At a charge of 0 the defect has the localised hole. 67% of its orbital is on one N, with 12% on one Se nearby. The N's 2 bonds to Al, of 1.80 Å, lengthen by 0.08 Å, and its bond to Hg, of 2.17 Å, lengthens by 0.09 Å.", "At a charge of 0 the defect can capture an electron from the conduction-band bottom, which frees 1.51 eV. The atoms then move, by 4.5 amu^½ Å in mass-weighted distance, and give 0.47 eV to phonons, so the emission peaks at 1.04 eV. Of that relaxation, 0.11 eV is the correction for the cell's size, mostly for the ions' polarisation beyond it. The motion and its forces are only those within the cell. By the forces that set off that motion, the phonons' mean energy is 43 meV, and so the Huang–Rhys factor is 11. That makes the band 0.34 eV wide at half its height in the cold, and 0.41 eV at 300 K. The two states' parabolas cross 0.56 eV up, which is the classical barrier to capture without light. Any error in HSE06's gap passes into these energies. Stiff modes rule the phonons' mean energy, and far softer ones the atoms' motion, so that Huang–Rhys factor can't be trusted. In our tests in GaN, this method's emission peaks were 0.15 to 0.9 eV too low.", "By this method a hole also traps itself in the perfect crystal, by 0.24 eV, so no more than the rest of its depth binds it to the defect.", "At a charge of +1, where it isn't stable, the last carriers may be the band's own, which only so small a cell holds near the defect. Only the nearest neighbours are listed, so longer bonds may be left out. HSE06 often makes so wide a gap too narrow, by a few tenths of an eV or, in the widest, by over 2 eV, so levels may lie further from one edge or both than is given, and one just inside the true gap may be missed. The edges' error also passes into the formation energies of charged states, and of those with a shallow or localised carrier.", "The remaining notes are on the crystal's structure and ground state.", "Learned potentials relaxed some other structures of this formula and put them higher, and DFT didn't calculate them, so one may still be lower."]}, "run_times": {"this_property": ["Our DFT code, r²SCAN single point (7 atoms, 4×4×4 k-mesh): 8 s on 4 vCPUs (Intel Xeon).", "Our DFT code, HSE06 single point with band energies (7 atoms, 4×4×4 k-mesh, bands at 1 k-point): 36 s on 16 vCPUs (Intel Xeon).", "Our DFT code, r²SCAN single point with band energies (7 atoms, 5×5×5 k-mesh, bands at 4 k-points): 9 s on 4 vCPUs (Intel Xeon).", "Our DFT code, r²SCAN DFPT Γ-point phonons, permittivity and Born charges with their ground state (7 atoms, 75 k-points, 7×7×7 k-mesh for the density and further k-points of its own for the field's response): 49 s on 16 vCPUs (AMD EPYC).", "pydefect, finite-size charge corrections, 18 runs: 2 to 4 s each on 4 vCPUs (AMD EPYC), summing to 44 s.", "Its runs, timed or not, include those on the perfect crystal, and any on an element, but not those behind its hull of competing phases."]}}